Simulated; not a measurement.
{"formula": "RbTlAu2I4", "space_group": "I222", "property": "effective masses", "method": {"name": "r²SCAN+rVV10 without spin–orbit coupling or phonons, as the bare bands' conductivity masses, averaged over each edge's carriers at 300 K", "program": "The DFT code and BoltzTraP2 26.3.1", "known_error": "Without spin–orbit coupling, masses in compounds of Tl, Pb, Bi, Po or At can be far off, and in our tests on two lead chalcogenides were about four times the measured ones or more."}, "notes": ["A carrier's mass is the harmonic mean over directions.", "The distance to the next band is the least at one k-point, among the states within 0.1 eV of the edge.", "Spin–orbit coupling on its heavy atoms can change the masses markedly.", "Coordinates of k are in the reciprocal axes of the conventional cell.", "The remaining notes are on the crystal's structure and ground state.", "In our tests on compounds of Rh, Ir, Pd, Pt or Au with oxygen or a halogen, the gap in r²SCAN+rVV10 was typically 30 to 50% narrower than HSE06's, which may itself be too wide.", "With spin–orbit coupling a gap in r²SCAN+rVV10 is usually too narrow, so it needn't be nearer the real one than the gap without."], "values": {"electron_mass_mₑ": 1.0, "electron_masses_by_direction_mₑ": {"along b": 0.68, "along a": 0.96, "along c": 2.6}, "electron_density_of_states_mass_mₑ": 2.7, "effective_density_of_conduction_states_at_300_K_per_cm3": 1.1e+20, "conduction_bottom_at": "near k = (0, 0.4, 0)", "distance_to_the_next_conduction_band_eV": 0.79, "hole_mass_mₑ": 1.5, "hole_masses_by_direction_mₑ": {"along c": 1.3, "along a": 1.7, "along b": 1.7}, "hole_density_of_states_mass_mₑ": 2.2, "effective_density_of_valence_states_at_300_K_per_cm3": 8.2e+19, "valence_top_at": "zone-boundary point k = (0, 1, 0)", "distance_to_the_next_valence_band_eV": 0.15}, "structure": {"cell": {"a": 8.374, "b": 8.588, "c": 8.462}, "sites": [["Rb", "2a", 0, 0, 0], ["Tl", "2c", 0, 0, 0.5], ["Au", "4j", 0, 0.5, 0.1749], ["I", "8k", 0.2189, 0.2915, 0.7804]], "relaxed_in": "r²SCAN+rVV10", "starting_structure": "a calculated one from the Alexandria database"}, "ground_state": {"method": "r²SCAN+rVV10", "program": "dft", "energy_above_hull_meV_per_atom": 44, "magnetic_order": "none"}, "run_times": {"this_property": ["r²SCAN+rVV10 single point with band energies, 3 runs (8 atoms, 3×3×3 k-mesh): from 10 s (bands at 2 k-points) to 22 s (bands at 38 k-points) on 4 vCPUs (Intel Xeon), summing to 53 s.", "r²SCAN+rVV10 single point with band energies, 4 runs (8 atoms, 3×3×3 k-mesh): from 24 s (bands at 245 k-points) to 35 s (bands at 320 k-points) on 16 vCPUs, summing to 1.9 min.", "BoltzTraP2, band interpolation and Boltzmann transport (8 atoms, 5 bands, 533 irreducible k-points): 12 s on 4 vCPUs (Intel Xeon).", "Together these used 34 vCPU-minutes."]}}